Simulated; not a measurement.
{"formula": "BaSiTeO6", "space_group": "P312", "property": "band gap under pressure", "method": {"name": "r²SCAN, from cells of slightly less and more volume with the shape and atoms relaxed, at 0 K", "program": "dft", "known_error": "In our tests of r²SCAN on nine mostly stiff crystals without moments, the gap's dE/d ln V was on average 1.0 eV from the measured one and its dE/dP 7 meV per GPa, though a soft crystal's error per GPa can be many times that."}, "notes": ["The slopes leave out spin–orbit coupling, which can change them.", "The remaining notes are on the crystal's structure and ground state.", "The gap in r²SCAN is typically 20 to 30% too narrow, by our tests."], "values": {"gap_slope_with_pressure_meV_per_GPa": 46.1, "gap_slope_with_log_volume_eV": -5.09, "least_direct_gap_slope_with_log_volume_eV": -5.87, "hydrostatic_bulk_modulus_GPa": 110}, "structure": {"cell": {"a": 4.98, "c": 5.849}, "sites": [["Ba", "1a", 0, 0, 0], ["Si", "1d", "1/3", "2/3", 0.5], ["Te", "1f", "2/3", "1/3", 0.5], ["O", "6l", 0.0185, 0.3964, 0.6794]], "relaxed_in": "r²SCAN", "starting_structure": "a calculated one, made by putting other elements into a structure from the Materials Project or the Crystallography Open Database and relaxing it with the learned potential PET-OMat"}, "ground_state": {"method": "r²SCAN", "program": "dft", "energy_above_hull_meV_per_atom": 18, "band_gap_eV": 4.19, "band_gap_with_spin_orbit_eV": 4.19, "magnetic_order": "none"}, "notes_on_the_results": {"notes": ["With 2% less and more volume (steps of 0.02 in ln V), and the shape and atoms relaxed, the pressure changes by +2.31 and −2.10 GPa, which is a bulk modulus of 110 GPa. Each 1% of volume changes a by 0.22% and c by 0.56%.", "The r²SCAN gap changes by +100 meV when squeezed and by −103 meV when stretched, so dE/d ln V is −5.09 eV and dE/dP is 46.1 meV per GPa.", "The least direct gap changes by +116 meV when squeezed and by −118 meV when stretched, so its dE/d ln V is −5.87 eV and its dE/dP is 53.2 meV per GPa."]}, "run_times": {"this_property": ["r²SCAN relaxation in a fixed cell, 5 runs (9 atoms, 448 k-points): from 8 s (1 step) to 14 s (4 steps) on 16 vCPUs (AMD EPYC), summing to 51 s.", "r²SCAN single point with band energies, 3 runs (9 atoms, 81 k-points, bands at 39 k-points): 10 to 12 s each on 4 vCPUs (AMD EPYC), summing to 33 s.", "Together these used 16 vCPU-minutes."]}}